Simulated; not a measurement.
{"material": "amorphous HfSiO₄", "defect": "Sn in place of Si", "method": "These results are calculated by density functional theory, in the hybrid HSE06 unless a key names another functional. The film is modelled by 6 periodic cells, with no surface, which were chosen from 8 for a low energy, a wide gap and few dangling bonds. First the learned potential PET-MAD-S 1.6 quenched them from the melt at about 70 K/ps, with springs to keep hot anions from pairing. r²SCAN then aged each by keeping whichever of over 100 local disturbances lowered it, and r²SCAN+rVV10 relaxed it to zero stress. Plain r²SCAN then relaxed its atoms once more. Each site is a random Si atom of a cell. The film only relaxes about the defect, and isn't melted or annealed with it, so an impurity that was there during growth may be bonded otherwise. Our plane-wave PAW DFT code relaxed each charge at fixed volume and spin, first in r²SCAN (500 eV) from distorted starts and from the neighbouring charges' structures, and then in HSE06 (450 eV) from the best of those, at Γ. Spin–orbit coupling and zero-point motion are left out. Charged cells have Kumagai and Oba's correction, and vertical levels that of Gake et al., both in our own code, with the film's dielectric constants from perturbation theory in r²SCAN, at Γ in one to three of its cells.", "known_error": "In our tests, mostly on vacancies, H and main-group guests in oxides and nitrides, a site's thermodynamic level in HSE06 moved by 0.05 eV in VASP at the same structures (root mean square), by 0.2 in a cell four times as large, and by 0.2 with 60% more starts, which moved a mean of six sites by 0.1. Most hardly moved, and a few by 1 eV or more. Those starts moved HSE06's vertical levels by 0.4 eV, and formation energies in both HSE06 and r²SCAN by 0.2, apart from two sites in Si₃N₄. Where we compared them, HSE06's gaps of such cells lay from about 1.5 eV under measured ones (SiO₂ and AlN) to about 1 over (Nb₂O₅), so whether a level near an edge is in a real film's gap isn't settled.", "check_against_measurements": "In HSE06, eleven vertical levels in amorphous oxides were 0.9 eV from measured absorption, photoemission and detrapping energies (root mean square), which misses our bar of 0.6, though an absorption also has the attraction that these leave out. The error in a change was 1.2 eV, against 2.1 for predicting none. HSE06's thermodynamic levels in two silicate glasses failed against redox potentials in melts: under 80% of pairs were in order, and changes were worse than predicting none. A melt compensates each charge and these cells don't, and the errors follow the defect's charge, by about 1 eV for each unit.", "definitions": "A level is the Fermi level at which two relaxed charges are equal in energy, whatever barrier lies between them. A vertical level keeps the atoms of its first charge, and has no attraction between electron and hole. Each method's edges are its own highest filled and lowest empty levels of the same cell with nothing added. They can be tail states, and they and the film's own traps can lie on the miscoordinated atoms that a fast quench leaves. U is the level at which a charge gains an electron less that at which it loses one. It is given only at sites where every carrier is on or beside the defect, and the spin on the Sn changes in both steps with no bond between anions made or broken, so its mean needn't be the difference of the mean levels. A carrier counts as spread if under about half of it lies in a sphere of 15 atoms' volume. So small a cell can't hold a shallow, hydrogen-like state. A state with no unpaired electron is spin-restricted. Each method has its own state of each charge, which is the lowest that it found, except that one with a spread carrier has to be 0.7 eV lower to count, and one with a carrier trapped elsewhere 0.5 eV. Charges that weren't tried can be lower, as the film itself can trap further carriers. A bond is any contact within 0.45 Å of the covalent radii's sum that no third atom bridges at over 80°. Formation energies have the Fermi level at the method's own valence edge, and exchange atoms with grey Sn and Si. They leave out what the glass itself gained, where undoing the defect shows a gain. If the Sn held all the change, its formal valence would be the charge plus 4. An atom's spin or share is that in its Voronoi cell.", "charges_tried": ["+1", "0", "−1", "−2"], "site": "3 of 6", "place_angstrom": [3.41, 5.94, 3.43], "bonds_of_the_Si_that_was_there_in_r2scan": "O at 1.59, O at 1.60, O at 1.61, O at 1.71 Å", "the_host_cells_atoms_by_number_of_bonds_in_r2scan": {"Hf": {"5": 3, "6": 9, "7": 6}, "O": {"2": 35, "3": 35, "4": 2}, "Si": {"4": 18}}, "structure_before_relaxing_made_from_the_r2scan_host": {"lattice_angstrom": [[11.518, -0.113, 0.34], [-0.113, 11.461, 0.199], [0.34, 0.199, 11.289]], "positions_angstrom": {"Hf1": [7.66, 9.2, 2.18], "Hf2": [6.88, 6.23, 3.73], "Hf3": [9.66, 10.24, 7.6], "Hf4": [7.88, 3.55, 4.8], "Hf5": [10.28, 5.76, 9.98], "Hf6": [1.87, 8.16, 2.47], "Hf7": [10.61, 1.58, 5.61], "Hf8": [9.3, 8.92, 10.45], "Hf9": [7.27, 6.75, 11.38], "Hf10": [7.3, 0.22, 5.04], "Hf11": [2.53, 3.62, 5.85], "Hf12": [1.2, 1.51, 1.29], "Hf13": [2.42, 6.29, 8.42], "Hf14": [11.29, 7.45, 7.28], "Hf15": [5.84, 5.38, 6.86], "Hf16": [1.48, 0.86, 7.5], "Hf17": [9.59, 0.59, 2.69], "Hf18": [4.98, 1.98, 6.75], "O19": [6.54, 9.59, 6.0], "O20": [5.34, 0.03, 6.17], "O21": [5.98, 5.49, 8.83], "O22": [7.21, 1.67, 10.68], "O23": [5.86, 9.75, 2.57], "O24": [10.62, 7.07, 11.47], "O25": [10.53, 7.1, 2.91], "O26": [0.44, 6.56, 8.76], "O27": [6.72, 6.99, 5.91], "O28": [11.37, 9.42, 6.47], "O29": [9.76, 3.47, 5.84], "O30": [6.53, 2.09, 5.36], "O31": [7.47, 4.14, 2.76], "O32": [2.27, 10.68, 8.38], "O33": [4.5, 3.94, 6.6], "O34": [4.78, 9.69, 8.24], "O35": [9.92, 5.5, 7.9], "O36": [4.1, 11.14, 3.84], "O37": [10.92, 6.75, 5.5], "O38": [9.6, 9.0, 1.24], "O39": [0.94, 3.48, 1.36], "O40": [8.79, 10.44, 9.35], "O41": [4.07, 6.64, 6.83], "O42": [8.59, 7.06, 9.86], "O43": [3.47, 5.2, 9.66], "O44": [3.64, 10.18, 10.57], "O45": [4.86, 0.98, 9.79], "O46": [3.94, 9.11, 5.83], "O47": [4.98, 6.28, 3.23], "O48": [0.95, 9.36, 3.75], "O49": [2.9, 8.11, 9.14], "O50": [2.88, 7.24, 4.4], "O51": [5.47, 6.03, 11.29], "O52": [6.28, 4.71, 4.91], "O53": [9.72, 2.86, 8.24], "O54": [4.51, 0.02, 1.01], "O55": [0.67, 8.42, 0.95], "O56": [7.76, 8.18, 4.07], "O57": [0.88, 2.35, 5.79], "O58": [3.36, 9.27, 2.07], "O59": [7.47, 6.99, 1.95], "O60": [11.11, 0.34, 1.5], "O61": [1.78, 7.71, 6.72], "O62": [3.01, 4.6, 4.2], "O63": [3.63, 1.87, 4.95], "O64": [3.06, 2.02, 7.4], "O65": [8.87, 5.54, 4.36], "O66": [5.37, 3.51, 10.48], "O67": [1.83, 4.95, 7.04], "O68": [8.08, 4.77, 0.2], "O69": [8.18, 10.69, 3.71], "O70": [2.5, 6.3, 2.16], "O71": [0.56, 1.94, 8.87], "O72": [9.82, 1.42, 10.4], "O73": [8.67, 0.18, 6.36], "O74": [10.49, 8.63, 8.75], "O75": [10.81, 3.91, 10.33], "O76": [2.63, 1.03, 11.13], "O77": [8.84, 8.62, 6.59], "O78": [10.95, 2.26, 3.45], "O79": [10.83, 11.32, 4.65], "O80": [7.52, 8.84, 11.43], "O81": [8.19, 11.25, 1.25], "O82": [11.07, 0.33, 7.19], "O83": [8.67, 1.66, 4.22], "O84": [1.79, 11.28, 5.4], "O85": [9.98, 4.26, 1.9], "O86": [8.54, 2.22, 1.32], "O87": [6.26, 2.34, 8.23], "O88": [11.47, 4.84, 3.86], "O89": [7.74, 4.32, 6.9], "O90": [2.12, 1.01, 2.9], "Si91": [3.19, 7.68, 5.93], "Si92": [7.57, 8.34, 5.68], "Si93": [10.4, 6.05, 4.17], "Si94": [11.27, 3.71, 2.73], "Si95": [9.3, 4.13, 7.3], "Si96": [10.69, 7.78, 1.45], "Si97": [8.47, 3.89, 1.51], "Si98": [5.95, 2.17, 9.79], "Si99": [3.33, 9.64, 9.08], "Si100": [4.42, 10.41, 2.42], "Si101": [5.05, 9.92, 6.68], "Si102": [5.02, 5.05, 10.07], "Si103": [0.46, 10.37, 4.87], "Si104": [4.0, 0.22, 10.91], "Si105": [8.57, 1.3, 11.39], "Si106": [2.99, 0.63, 4.18], "Si107": [10.66, 2.5, 9.55], "Sn108": [3.41, 5.94, 3.43]}}, "gap_in_hse06_ev": 6.04, "gap_in_r2scan_ev": 4.88, "levels": [{"charges": "+1/0", "above_valence_edge_in_hse06_ev": 0.4, "below_conduction_edge_in_hse06_ev": 5.64, "above_valence_edge_in_r2scan_ev": -0.3, "notes_on_hse06": ["Here the spin changes on the atoms beside the Sn, and hardly on the Sn itself."]}, {"charges": "0/−1", "above_valence_edge_in_hse06_ev": 4.1, "below_conduction_edge_in_hse06_ev": 1.94, "above_valence_edge_in_r2scan_ev": 3.13}, {"charges": "−1/−2", "above_valence_edge_in_hse06_ev": 3.5, "below_conduction_edge_in_hse06_ev": 2.54, "above_valence_edge_in_r2scan_ev": 2.7}, {"charges": "0/−2", "above_valence_edge_in_hse06_ev": 3.8, "below_conduction_edge_in_hse06_ev": 2.24, "above_valence_edge_in_r2scan_ev": 2.92}], "vertical_levels": [{"from_charge": "+1", "to_charge": "0", "above_valence_edge_in_hse06_ev": 2.13, "below_conduction_edge_in_hse06_ev": 3.91}, {"from_charge": "0", "to_charge": "−1", "above_valence_edge_in_hse06_ev": 6.1, "below_conduction_edge_in_hse06_ev": -0.07, "notes_on_hse06": ["Here it lies within the conduction band."]}, {"from_charge": "−1", "to_charge": "0", "above_valence_edge_in_hse06_ev": 1.66, "below_conduction_edge_in_hse06_ev": 4.37}, {"from_charge": "−1", "to_charge": "−2", "above_valence_edge_in_hse06_ev": 5.15, "below_conduction_edge_in_hse06_ev": 0.89}, {"from_charge": "−2", "to_charge": "−1", "above_valence_edge_in_hse06_ev": 1.93, "below_conduction_edge_in_hse06_ev": 4.11}], "u_by_charge_in_hse06_ev": {"−1": -0.6}, "states_in_hse06": [{"charge": "+1", "unpaired_electrons": 1, "carriers": "on or beside the defect", "lowest_of_the_charges_tried_at_fermi_levels": "below 0.40 eV", "formation_energy_in_r2scan_ev": 5.18, "correction_included_in_hse06_ev": 0.34, "bonds_of_the_added_Sn": "O at 1.86, O at 1.88, O at 2.06, O at 2.06 Å", "atoms_with_most_spin": [{"atom": "O70", "spin": 0.96, "from_the_added_atom_angstrom": 2.1, "bonds": "Sn at 2.06, Hf at 2.23 Å"}], "other_minima": [{"uncorrected_energy_over_this_in_hse06_ev": -0.37, "unpaired_electrons": 1, "carriers": "some trapped elsewhere in the film"}, {"uncorrected_energy_over_this_in_hse06_ev": 0.15, "unpaired_electrons": 1}], "unpaired_electrons_tried_in_either_method": [1], "starts": {"HSE06": 4, "r²SCAN": 9}, "largest_force_ev_per_angstrom": 0.036, "relaxed_positions_of_atoms_that_moved_over_0.15_angstrom": {"Hf2": [7.14, 6.31, 3.72], "O25": [10.7, 7.13, 2.89], "O47": [5.36, 6.41, 2.73], "O52": [6.22, 4.8, 4.78], "O56": [7.89, 8.25, 4.11], "O59": [7.76, 7.05, 1.97], "O62": [2.84, 4.18, 4.05], "O70": [2.41, 6.18, 1.85], "Sn108": [3.76, 5.61, 3.3]}}, {"charge": "0", "unpaired_electrons": 0, "lowest_of_the_charges_tried_at_fermi_levels": "above 0.40 eV and below 3.80 eV", "formation_energy_in_r2scan_ev": 4.88, "bonds_of_the_added_Sn": "O at 1.88, O at 1.91, O at 1.91, O at 2.06 Å", "unpaired_electrons_tried_in_either_method": [0], "starts": {"HSE06": 1, "r²SCAN": 8}, "largest_force_ev_per_angstrom": 0.015, "relaxed_positions_of_atoms_that_moved_over_0.15_angstrom": {"Hf2": [7.04, 6.26, 3.71], "O47": [5.27, 6.29, 2.82], "O55": [0.63, 8.59, 0.93], "O59": [7.69, 7.02, 1.95], "O62": [2.85, 4.2, 4.08], "O70": [2.24, 6.37, 1.84], "Sn108": [3.49, 5.68, 3.1]}}, {"charge": "−1", "unpaired_electrons": 1, "carriers": "on or beside the defect", "formation_energy_in_r2scan_ev": 8.01, "correction_included_in_hse06_ev": 0.02, "bonds_of_the_added_Sn": "O at 1.93, O at 1.99, O at 2.08 Å", "atoms_with_most_spin": [{"atom": "Sn108", "spin": 0.56}, {"atom": "O62", "spin": 0.13, "from_the_added_atom_angstrom": 2.0, "bonds": "Hf at 1.92, Sn at 1.99 Å"}, {"atom": "O47", "spin": 0.11, "from_the_added_atom_angstrom": 2.1, "bonds": "Hf at 2.00, Sn at 2.08, Hf at 2.42 Å"}], "unpaired_electrons_tried_in_either_method": [1], "starts": {"HSE06": 1, "r²SCAN": 14}, "largest_force_ev_per_angstrom": 0.022, "relaxed_positions_of_atoms_that_moved_over_0.15_angstrom": {"Hf2": [7.06, 6.3, 3.7], "Hf6": [2.04, 8.05, 2.56], "Hf9": [7.19, 6.75, 11.68], "Hf15": [5.76, 5.41, 6.73], "O21": [5.96, 5.41, 8.66], "O24": [10.72, 7.18, 11.41], "O42": [8.49, 7.03, 10.07], "O47": [5.54, 6.22, 2.4], "O50": [2.97, 7.32, 4.27], "O51": [5.44, 6.01, 11.12], "O52": [6.26, 4.79, 4.78], "O55": [0.73, 8.49, 1.08], "O58": [3.49, 9.19, 2.04], "O59": [7.91, 7.07, 2.03], "O62": [2.94, 4.43, 4.04], "O70": [2.43, 6.32, 1.74], "Si102": [5.02, 5.02, 9.92], "Sn108": [3.79, 5.1, 2.37]}}, {"charge": "−2", "unpaired_electrons": 0, "carriers": "on or beside the defect", "lowest_of_the_charges_tried_at_fermi_levels": "above 3.80 eV", "formation_energy_in_r2scan_ev": 10.71, "correction_included_in_hse06_ev": 0.38, "bonds_of_the_added_Sn": "O at 1.98, O at 2.05 Å", "other_minima": [{"uncorrected_energy_over_this_in_hse06_ev": 0.37, "unpaired_electrons": 0}], "unpaired_electrons_tried_in_either_method": [0, 2], "starts": {"HSE06": 2, "r²SCAN": 16}, "largest_force_ev_per_angstrom": 0.022, "relaxed_positions_of_atoms_that_moved_over_0.15_angstrom": {"Hf1": [7.8, 9.27, 2.26], "Hf2": [7.07, 6.35, 3.63], "Hf3": [9.6, 10.17, 7.73], "Hf6": [2.03, 8.03, 2.58], "Hf7": [10.46, 1.51, 5.88], "Hf9": [7.12, 6.8, 11.79], "Hf11": [2.42, 3.57, 5.76], "Hf15": [5.71, 5.39, 6.64], "O21": [5.94, 5.33, 8.55], "O23": [5.99, 9.88, 2.77], "O24": [10.73, 7.22, 11.43], "O31": [7.7, 4.07, 2.75], "O33": [4.43, 3.89, 6.36], "O35": [9.78, 5.49, 7.96], "O36": [3.96, 11.01, 3.86], "O39": [1.12, 3.55, 1.34], "O40": [8.68, 10.36, 9.43], "O42": [8.5, 7.07, 10.07], "O43": [3.47, 5.15, 9.51], "O47": [5.72, 6.34, 2.24], "O51": [5.49, 6.14, 10.93], "O52": [6.29, 4.8, 4.71], "O53": [9.76, 2.79, 8.08], "O55": [0.75, 8.56, 1.08], "O56": [7.81, 8.3, 4.16], "O57": [0.8, 2.24, 5.91], "O58": [3.59, 9.05, 2.07], "O59": [8.09, 7.13, 2.04], "O62": [2.54, 4.3, 4.03], "O70": [2.22, 6.26, 1.86], "O75": [10.63, 3.93, 10.23], "O78": [10.95, 2.31, 3.11], "O79": [10.85, 11.44, 4.77], "O80": [7.46, 8.87, 11.64], "O82": [11.01, 0.26, 7.41], "O83": [8.79, 1.68, 4.33], "O85": [10.13, 4.36, 1.64], "Si94": [11.34, 3.8, 2.57], "Si96": [10.8, 7.89, 1.47], "Si102": [5.04, 5.05, 9.86], "Sn108": [3.35, 4.66, 2.18]}}]}